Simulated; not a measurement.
{"formula": "ZrNbO4F", "space_group": "P222_1", "property": "refractive index and optical absorption", "method": {"name": "r²SCAN by independent particles, moved to HSE06's gap, without excitons, local fields, phonons or spin–orbit coupling", "program": "dft", "known_error": "In our tests on 54 crystals with direct gaps over 1.2 eV, it missed the refractive index measured below the gap by 3% on average, while Abbe numbers were about a quarter too high, and absorption near the edge was often only half the measured."}, "notes": ["The onsets share the error of HSE06's gap. In our tests on 35 oxides of early transition metals to which it gave over 4 eV, HSE06's gap was always wider than the measured one, mostly an edge of absorption, by 1.0 eV on average.", "Coordinates of k are in the reciprocal axes of the conventional cell.", "The remaining notes are on the crystal's structure and ground state.", "In a wide-gap oxide of Ti, V, Nb, Ta, Mo or W, the gap in r²SCAN is typically 0 to 15% below the measured edge of absorption, by our tests."], "structure": {"cell": {"a": 4.147, "b": 6.215, "c": 7.241}, "sites": [["Zr", "2c", 0, 0.4548, 0.25], ["Nb", "2a", 0.9051, 0, 0], ["O", "2a", 0.4809, 0, 0], ["O", "2c", 0, 0.1103, 0.25], ["O", "4e", 0.0151, 0.3097, 0.5554], ["F", "2d", 0.5, 0.4361, 0.25]], "relaxed_in": "r²SCAN", "starting_structure": "a calculated one, made by putting other elements into a structure from the Materials Project or the Crystallography Open Database and relaxing it with the learned potential PET-OMat"}, "values": {"refractive_index_at_long_wavelengths": 2.01, "electronic_permittivity": 4.05, "refractive_index_at_589_nm": 2.06, "refractive_index_at_589_nm_by_polarisation": {"along a": 2.0, "along b": 2.14, "along c": 2.03}, "birefringence_at_long_wavelengths": 0.128, "birefringence_at_589_nm": 0.143, "abbe_number": 32, "onset_of_direct_absorption_at_1_per_μm_eV": 5.0, "onset_above_band_gap_eV": 0.3, "onset_of_direct_absorption_at_10_per_μm_eV": 5.46, "direct_absorption_at_589_nm_per_μm": 0, "efficiency_of_an_ideal_solar_cell_0.5_μm_thick_by_direct_absorption_percent": 0.0}, "ground_state": {"method": "r²SCAN", "program": "dft", "energy_above_hull_meV_per_atom": 37, "magnetic_order": "none"}, "notes_on_the_results": {"notes": ["Every transition is moved up by 1.12 eV, which makes the least direct gap 4.74 eV, as in HSE06. The band gap in HSE06 is 4.71 eV, and without phonons nothing is absorbed between the two.", "The transition across r²SCAN's least direct gap, at the zone-boundary point k = (0.5, 0, 0), is weak: its Kane energy 2|p|²/m is 0.01 eV, as a mean over polarisations (0.00 along a, 0.00 along b and 0.04 along c). The first transition at that point whose mean Kane energy is 1 eV or more lies 1.28 eV higher.", "Some polarisation reaches 1 per μm at 4.92 eV, and at 5.30 eV all of them do, a spread of 0.38 eV. By axis, it is first reached at 5.30 eV along a, 4.92 eV along b and 5.24 eV along c.", "Up to 12 eV, the mean ε₂, smoothed, has peaks of 6.3 at 7.1 eV and 5.4 at 9.8 eV."]}, "run_times": {"this_property": ["HSE06 single point with band energies (14 atoms, 45 k-points, bands at 7 k-points): 16 s on 16 vCPUs (AMD EPYC).", "r²SCAN single point with independent-particle optics, 2 runs (14 atoms, 90 k-points): 24 s (1 k-point for the optics, 45 empty bands) and 4.7 min (62 empty bands) on 4 vCPUs (AMD EPYC).", "Together these used 25 vCPU-minutes."]}}